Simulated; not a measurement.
{"formula": "Ni4Au3", "space_group": "I4/mmm", "property": "magnetic moments under pressure", "method": {"name": "r²SCAN, from cells of slightly less and more volume with the shape and atoms relaxed, at 0 K", "program": "dft", "known_error": "In our tests of r²SCAN on three strongly magnetic metals, the net moment's fall with pressure was within 12% of the measured one in two of them, but three times too small in YFe₂, and in 29 crystals whose d ln m/d ln V was 1 or more, another meta-GGA found no magnetic order in half, and typically differed by a factor of two in the rest."}, "notes": ["The values leave out spin–orbit coupling.", "The remaining notes are on the crystal's structure and ground state.", "r²SCAN can give a metal moments that are too large, or that the real one lacks, and can choose the wrong order."], "caution": "The crystal's structure or ground state is in some doubt; see the notes after the results.", "structure": {"cell": {"a": 2.786, "c": 24.518}, "sites": [["Ni", "4e", 0, 0, 0.1299], ["Ni", "4e", 0, 0, 0.4254], ["Au", "2a", 0, 0, 0], ["Au", "4e", 0, 0, 0.2959]], "relaxed_in": "r²SCAN", "starting_structure": "a calculated one from the Alexandria database"}, "values": {"log_moment_slope_with_log_volume": 1.34, "hydrostatic_bulk_modulus_GPa": 171}, "ground_state": {"method": "r²SCAN", "program": "dft", "energy_above_hull_meV_per_atom": 103, "magnetic_order": "antiferromagnetic", "kind_of_order_is_decided_in_this_method": false}, "notes_on_the_results": {"notes": ["With 2% less and more volume (steps of 0.02 in ln V), and the shape and atoms relaxed, in the same magnetic order, the pressure changes by +3.61 and −3.23 GPa, which is a bulk modulus of 171 GPa. Each 1% of volume changes a by 0.13% and c by 0.74%.", "The integral of the spin density's size, which is 0.51 μB per atom, changes by −2.72% when squeezed and by +2.64% when stretched, so d ln m/d ln V is 1.34.", "The remaining notes are on the crystal's structure and ground state.", "The magnetic order is undecided, since the lowest states are too close to rank with confidence."]}, "run_times": {"this_property": ["r²SCAN relaxation in a fixed cell, 7 runs (14 atoms, 450 k-points, spin-polarised): from 14 s (2 steps) to 50 s (4 steps) on 16 vCPUs, summing to 3.4 min."]}}